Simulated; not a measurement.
{"formula": "CsYMo2O8", "space_group": "P2/c", "property": "infrared spectrum", "method": {"name": "r²SCAN, from the harmonic vibrations at Γ and the Born charges", "program": "dft", "known_error": "In our tests of r²SCAN on 200 measured infrared and Raman lines of 41 crystals, half of the frequencies were within 1.6% and nine in ten within 7%, soft ones worst, but no intensity was compared with a measurement."}, "notes": ["By symmetry, the optical modes are 17Ag + 19Bg, seen in Raman spectra alone; and 16Au + 17Bu, seen in infrared spectra alone.", "Only a few kinds of bond are examined in naming a mode's motion, so it may also stretch others.", "The lines are at their harmonic, transverse frequencies. Stability away from Γ wasn't calculated. Intensities are areas, averaged over directions and for a mole of the formula as it's written. A relative one has the largest as 100, and is null where symmetry forbids the line. Brackets give the direction of the field that is absorbed. Only the main shares of the kinetic energy are given.", "The remaining notes are on the crystal's structure and ground state.", "In a wide-gap oxide of Ti, V, Nb, Ta, Mo or W, the gap in r²SCAN is typically 0 to 15% below the measured edge of absorption, by our tests."], "structure": {"cell": {"a": 9.654, "b": 5.036, "c": 8.002, "beta": 93.01}, "sites": [["Cs", "2e", 0, 0.0602, 0.25], ["Y", "2f", 0.5, -0.0013, 0.25], ["Mo", "4g", 0.3064, 0.4783, 0.4874], ["O", "4g", 0.1421, 0.3883, 0.9746], ["O", "4g", 0.3161, 0.26, 0.3137], ["O", "4g", 0.3157, 0.2632, 0.6637], ["O", "4g", 0.434, 0.2503, 0.9959]], "relaxed_in": "r²SCAN", "starting_structure": "a calculated one from the Materials Project"}, "values": {"infrared_active_lines": 33, "strongest_line_cm-1": 763, "its_intensity_km_per_mol": 2378, "total_intensity_km_per_mol": 8564, "highest_polar_longitudinal_frequency_cm-1": 966, "lines": [{"frequency_cm-1": 36, "symmetry": "Ag", "relative_intensity": null, "raman_active": true, "kinetic_energy": "Cs 97%"}, {"frequency_cm-1": 44, "symmetry": "Bg", "relative_intensity": null, "raman_active": true, "kinetic_energy": "Cs 58%, Mo 24%"}, {"frequency_cm-1": 50, "symmetry": "Au (∥ b)", "relative_intensity": 0, "raman_active": false, "kinetic_energy": "Cs 75%"}, {"frequency_cm-1": 51, "symmetry": "Bu (⊥ b)", "relative_intensity": 0, "raman_active": false, "kinetic_energy": "Cs 75%"}, {"frequency_cm-1": 60, "symmetry": "Bg", "relative_intensity": null, "raman_active": true, "kinetic_energy": "Cs 42%, Mo 30%, O 19%"}, {"frequency_cm-1": 67, "symmetry": "Bu (⊥ b)", "relative_intensity": 2, "raman_active": false, "kinetic_energy": "Cs 71%, O 16%"}, {"frequency_cm-1": 70, "symmetry": "Bg", "relative_intensity": null, "raman_active": true, "kinetic_energy": "Cs 86%"}, {"frequency_cm-1": 85, "symmetry": "Ag", "relative_intensity": null, "raman_active": true, "kinetic_energy": "O 47%, Mo 33%, Y 18%"}, {"frequency_cm-1": 89, "symmetry": "Ag", "relative_intensity": null, "raman_active": true, "kinetic_energy": "O 80%, Mo 18%", "motion": "shifts MoO₄ groups"}, {"frequency_cm-1": 95, "symmetry": "Bu (⊥ b)", "relative_intensity": 4, "raman_active": false, "kinetic_energy": "O 90%", "motion": "turns MoO₄ groups"}, {"frequency_cm-1": 98, "symmetry": "Bg", "relative_intensity": null, "raman_active": true, "kinetic_energy": "Mo 56%, O 30%", "motion": "shifts MoO₄ groups"}, {"frequency_cm-1": 102, "symmetry": "Au (∥ b)", "relative_intensity": 0, "raman_active": false, "kinetic_energy": "Mo 70%, O 30%", "motion": "shifts MoO₄ groups"}, {"frequency_cm-1": 110, "symmetry": "Au (∥ b)", "relative_intensity": 0, "raman_active": false, "kinetic_energy": "Mo 59%, O 35%", "motion": "shifts MoO₄ groups"}, {"frequency_cm-1": 121, "symmetry": "Ag", "relative_intensity": null, "raman_active": true, "kinetic_energy": "Mo 70%, O 30%", "motion": "shifts MoO₄ groups"}, {"frequency_cm-1": 132, "symmetry": "Bu (⊥ b)", "relative_intensity": 0, "raman_active": false, "kinetic_energy": "Mo 52%, O 40%", "motion": "shifts MoO₄ groups"}, {"frequency_cm-1": 135, "symmetry": "Bg", "relative_intensity": null, "raman_active": true, "kinetic_energy": "O 50%, Mo 46%", "motion": "shifts MoO₄ groups"}, {"frequency_cm-1": 147, "symmetry": "Bg", "relative_intensity": null, "raman_active": true, "kinetic_energy": "O 58%, Y 39%"}, {"frequency_cm-1": 152, "symmetry": "Bg", "relative_intensity": null, "raman_active": true, "kinetic_energy": "Y 52%, O 35%"}, {"frequency_cm-1": 154, "symmetry": "Bu (⊥ b)", "relative_intensity": 10, "raman_active": false, "kinetic_energy": "Y 75%"}, {"frequency_cm-1": 159, "symmetry": "Ag", "relative_intensity": null, "raman_active": true, "kinetic_energy": "Mo 51%, O 49%", "motion": "shifts MoO₄ groups"}, {"frequency_cm-1": 167, "symmetry": "Au (∥ b)", "relative_intensity": 0, "raman_active": false, "kinetic_energy": "O 94%", "motion": "turns MoO₄ groups"}, {"frequency_cm-1": 167, "symmetry": "Ag", "relative_intensity": null, "raman_active": true, "kinetic_energy": "Y 71%, O 16%"}, {"frequency_cm-1": 172, "symmetry": "Au (∥ b)", "relative_intensity": 0, "raman_active": false, "kinetic_energy": "O 95%", "motion": "turns MoO₄ groups"}, {"frequency_cm-1": 182, "symmetry": "Bu (⊥ b)", "relative_intensity": 0, "raman_active": false, "kinetic_energy": "O 77%", "motion": "turns MoO₄ groups"}, {"frequency_cm-1": 191, "symmetry": "Au (∥ b)", "relative_intensity": 17, "raman_active": false, "kinetic_energy": "Y 59%, Mo 21%, O 20%"}, {"frequency_cm-1": 197, "symmetry": "Bu (⊥ b)", "relative_intensity": 0, "raman_active": false, "kinetic_energy": "Y 39%, O 33%, Mo 28%"}, {"frequency_cm-1": 222, "symmetry": "Bg", "relative_intensity": null, "raman_active": true, "kinetic_energy": "Y 47%, O 38%"}, {"frequency_cm-1": 222, "symmetry": "Bu (⊥ b)", "relative_intensity": 0, "raman_active": false, "kinetic_energy": "O 99%", "motion": "turns MoO₄ groups"}, {"frequency_cm-1": 223, "symmetry": "Ag", "relative_intensity": null, "raman_active": true, "kinetic_energy": "O 80%, Mo 20%", "motion": "turns MoO₄ groups"}, {"frequency_cm-1": 227, "symmetry": "Bg", "relative_intensity": null, "raman_active": true, "kinetic_energy": "O 70%, Y 28%"}, {"frequency_cm-1": 249, "symmetry": "Ag", "relative_intensity": null, "raman_active": true, "kinetic_energy": "O 86%", "motion": "turns MoO₄ groups"}, {"frequency_cm-1": 252, "symmetry": "Au (∥ b)", "relative_intensity": 9, "raman_active": false, "kinetic_energy": "O 87%", "motion": "bends MoO₄ groups"}, {"frequency_cm-1": 260, "symmetry": "Au (∥ b)", "relative_intensity": 0, "raman_active": false, "kinetic_energy": "O 100%", "motion": "turns MoO₄ groups"}, {"frequency_cm-1": 268, "symmetry": "Bg", "relative_intensity": null, "raman_active": true, "kinetic_energy": "O 93%", "motion": "turns MoO₄ groups"}, {"frequency_cm-1": 300, "symmetry": "Au (∥ b)", "relative_intensity": 0, "raman_active": false, "kinetic_energy": "O 92%", "motion": "bends MoO₄ groups"}, {"frequency_cm-1": 320, "symmetry": "Bg", "relative_intensity": null, "raman_active": true, "kinetic_energy": "O 79%, Mo 18%", "motion": "bends MoO₄ groups"}, {"frequency_cm-1": 327, "symmetry": "Ag", "relative_intensity": null, "raman_active": true, "kinetic_energy": "O 97%", "motion": "bends MoO₄ groups"}, {"frequency_cm-1": 329, "symmetry": "Bu (⊥ b)", "relative_intensity": 4, "raman_active": false, "kinetic_energy": "O 76%, Y 17%", "motion": "bends MoO₄ groups"}, {"frequency_cm-1": 351, "symmetry": "Bg", "relative_intensity": null, "raman_active": true, "kinetic_energy": "O 98%", "motion": "bends MoO₄ groups"}, {"frequency_cm-1": 353, "symmetry": "Bu (⊥ b)", "relative_intensity": 9, "raman_active": false, "kinetic_energy": "O 84%, Mo 16%", "motion": "bends MoO₄ groups"}, {"frequency_cm-1": 355, "symmetry": "Bg", "relative_intensity": null, "raman_active": true, "kinetic_energy": "O 90%", "motion": "bends MoO₄ groups"}, {"frequency_cm-1": 357, "symmetry": "Ag", "relative_intensity": null, "raman_active": true, "kinetic_energy": "O 86%", "motion": "bends MoO₄ groups"}, {"frequency_cm-1": 371, "symmetry": "Ag", "relative_intensity": null, "raman_active": true, "kinetic_energy": "O 90%", "motion": "bends MoO₄ groups"}, {"frequency_cm-1": 377, "symmetry": "Bu (⊥ b)", "relative_intensity": 3, "raman_active": false, "kinetic_energy": "O 90%", "motion": "bends MoO₄ groups"}, {"frequency_cm-1": 380, "symmetry": "Bu (⊥ b)", "relative_intensity": 9, "raman_active": false, "kinetic_energy": "O 97%", "motion": "bends MoO₄ groups"}, {"frequency_cm-1": 382, "symmetry": "Au (∥ b)", "relative_intensity": 0, "raman_active": false, "kinetic_energy": "O 96%", "motion": "bends MoO₄ groups"}, {"frequency_cm-1": 395, "symmetry": "Ag", "relative_intensity": null, "raman_active": true, "kinetic_energy": "O 94%", "motion": "bends MoO₄ groups"}, {"frequency_cm-1": 397, "symmetry": "Bg", "relative_intensity": null, "raman_active": true, "kinetic_energy": "O 96%", "motion": "bends MoO₄ groups"}, {"frequency_cm-1": 404, "symmetry": "Au (∥ b)", "relative_intensity": 2, "raman_active": false, "kinetic_energy": "O 91%", "motion": "bends MoO₄ groups"}, {"frequency_cm-1": 414, "symmetry": "Bg", "relative_intensity": null, "raman_active": true, "kinetic_energy": "O 92%", "motion": "bends MoO₄ groups"}, {"frequency_cm-1": 423, "symmetry": "Ag", "relative_intensity": null, "raman_active": true, "kinetic_energy": "O 98%", "motion": "bends MoO₄ groups"}, {"frequency_cm-1": 446, "symmetry": "Bu (⊥ b)", "relative_intensity": 6, "raman_active": false, "kinetic_energy": "O 90%", "motion": "bends MoO₄ groups"}, {"frequency_cm-1": 453, "symmetry": "Au (∥ b)", "relative_intensity": 0, "raman_active": false, "kinetic_energy": "O 95%", "motion": "bends MoO₄ groups"}, {"frequency_cm-1": 706, "symmetry": "Au (∥ b)", "relative_intensity": 59, "raman_active": false, "kinetic_energy": "O 76%, Mo 23%", "motion": "stretches Mo–O antisymmetrically"}, {"frequency_cm-1": 726, "symmetry": "Bu (⊥ b)", "relative_intensity": 27, "raman_active": false, "kinetic_energy": "O 79%, Mo 20%", "motion": "stretches Mo–O antisymmetrically"}, {"frequency_cm-1": 732, "symmetry": "Bg", "relative_intensity": null, "raman_active": true, "kinetic_energy": "O 82%, Mo 18%", "motion": "stretches Mo–O antisymmetrically"}, {"frequency_cm-1": 741, "symmetry": "Ag", "relative_intensity": null, "raman_active": true, "kinetic_energy": "O 84%, Mo 16%", "motion": "stretches Mo–O antisymmetrically"}, {"frequency_cm-1": 756, "symmetry": "Ag", "relative_intensity": null, "raman_active": true, "kinetic_energy": "O 83%, Mo 17%", "motion": "stretches Mo–O antisymmetrically"}, {"frequency_cm-1": 763, "symmetry": "Bu (⊥ b)", "relative_intensity": 100, "raman_active": false, "kinetic_energy": "O 84%, Mo 16%", "motion": "stretches Mo–O antisymmetrically"}, {"frequency_cm-1": 827, "symmetry": "Bg", "relative_intensity": null, "raman_active": true, "kinetic_energy": "O 78%, Mo 22%", "motion": "stretches Mo–O antisymmetrically"}, {"frequency_cm-1": 833, "symmetry": "Bu (⊥ b)", "relative_intensity": 35, "raman_active": false, "kinetic_energy": "O 87%", "motion": "stretches Mo–O"}, {"frequency_cm-1": 853, "symmetry": "Au (∥ b)", "relative_intensity": 40, "raman_active": false, "kinetic_energy": "O 84%, Mo 16%", "motion": "stretches Mo–O"}, {"frequency_cm-1": 868, "symmetry": "Bg", "relative_intensity": null, "raman_active": true, "kinetic_energy": "O 87%", "motion": "stretches Mo–O"}, {"frequency_cm-1": 877, "symmetry": "Ag", "relative_intensity": null, "raman_active": true, "kinetic_energy": "O 94%", "motion": "stretches Mo–O"}, {"frequency_cm-1": 878, "symmetry": "Au (∥ b)", "relative_intensity": 0, "raman_active": false, "kinetic_energy": "O 80%, Mo 20%", "motion": "stretches Mo–O antisymmetrically"}, {"frequency_cm-1": 930, "symmetry": "Au (∥ b)", "relative_intensity": 1, "raman_active": false, "kinetic_energy": "O 93%", "motion": "stretches Mo–O"}, {"frequency_cm-1": 931, "symmetry": "Bu (⊥ b)", "relative_intensity": 20, "raman_active": false, "kinetic_energy": "O 93%", "motion": "stretches Mo–O"}, {"frequency_cm-1": 950, "symmetry": "Bg", "relative_intensity": null, "raman_active": true, "kinetic_energy": "O 90%", "motion": "stretches Mo–O"}, {"frequency_cm-1": 970, "symmetry": "Ag", "relative_intensity": null, "raman_active": true, "kinetic_energy": "O 86%", "motion": "stretches Mo–O"}]}, "ground_state": {"method": "r²SCAN", "program": "dft", "energy_above_hull_meV_per_atom": 0, "magnetic_order": "none"}, "notes_on_the_results": {"notes": ["The Born charges, as means over directions and each element's atoms, are 1.49 for Cs, 4.16 for Y, 4.41 for Mo and −1.81 for O. A line's dipole needn't follow from the mean Born charges, since their principal values run from 1.19 to 1.87 for Cs, from 3.23 to 5.17 for Y and from −3.58 to −0.63 for O."]}, "run_times": {"this_property": ["r²SCAN DFPT Γ-point phonons, permittivity and Born charges with their ground state (24 atoms, 24 k-points, further k-points of its own for the field's response): 58 s on 16 vCPUs (AMD EPYC)."]}}